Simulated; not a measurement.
{"formula": "Ga4TiO8", "space_group": "C2/m", "property": "point defect", "of": {"defect": "interstitial Ti"}, "method": {"name": "DD-RSH-CAM supercell at one k-point, with the atoms held where r²SCAN left them after a search in PBEsol, and corrected for its size", "program": "VASP 6.6.1, with our DFT code for the band gap and the permittivities, and pydefect 0.10.1 for the correction"}, "notes": ["Charges from +4 to +2 were calculated, in a supercell of 65 atoms whose images lie 9.5 Å apart. There, at one mean-value k-point, away from Γ, VASP relaxed nine defect structures with PBEsol, and then, with r²SCAN, the best at each charge that the defect held. A relaxation stops, often at its first step in the second functional, once it is predicted to gain under 4 meV more in the first or 8 meV in the second, and that gain is counted. One that runs out of steps may have up to 50 meV left. The size correction (after Kumagai and Oba) uses a static permittivity of 10 to 79 by axis.", "Where Ti has a partly filled d or f shell, its levels are less sure, since its structures and spins come from semilocal functionals, and a hybrid too can misplace such a shell.", "Each charge's spin was chosen at a k-point that splits degenerate levels, and in PBEsol unless another came close there, so a higher one may be the true one. Only its likeliest places were calculated, so a lower one may have been missed. Only the nearest neighbours are listed, so longer bonds may be left out.", "The remaining notes are on the crystal's structure and ground state.", "The gap in r²SCAN is typically 20 to 30% too narrow, by our tests."], "caution": "Some of these results are doubtful; see the notes after them.", "values": {"host_band_gap_eV": 5.85, "stable_charges": null, "transition_levels": [{"charges": "+4/+3", "above_valence_band_eV": 2.09, "below_conduction_band_eV": 3.77}, {"charges": "+3/+2", "above_valence_band_eV": 4.54, "below_conduction_band_eV": 1.31}, {"charges": "+2/+1", "above_valence_band_eV": null, "below_conduction_band_eV": null}, {"charges": "+1/0", "above_valence_band_eV": null, "below_conduction_band_eV": null}]}, "structure": {"cell": {"a": 12.234, "b": 3.023, "c": 9.495, "beta": 124.29}, "sites": [["Ga", "4i", 0.2402, 0, 0.6362], ["Ga", "4i", 0.4642, 0, 0.2877], ["Ti", "2a", 0, 0, 0], ["O", "4i", 0.1076, 0, 0.6891], ["O", "4i", 0.1657, 0, 0.2202], ["O", "4i", 0.3547, 0, 0.5406], ["O", "4i", 0.4428, 0, 0.0794]], "relaxed_in": "r²SCAN", "starting_structure": "a calculated one from the Materials Project"}, "ground_state": {"method": "r²SCAN", "program": "our DFT code", "energy_above_hull_meV_per_atom": 5, "magnetic_order": "none"}, "notes_on_the_results": {"notes": ["VASP then ran DD-RSH-CAM on three of the defect's structures and on the perfect cell, with the atoms held. Those are the states that were stable in r²SCAN or might become so, with any other spin that lay lowest in PBEsol but that neither of the two could hold, and the hybrid hasn't tested any other charge. The valence-band top is the perfect cell's highest level, moved by r²SCAN's step from its k-point to the true top, and the gap of 5.9 eV is DD-RSH-CAM's by our DFT code. DD-RSH-CAM's share of exact exchange falls from 100% at short range to 24% at long range, which is the inverse of the crystal's electronic permittivity, and is half way between at 0.3 Å. Where a band edge is made of d levels whose shell isn't full, DD-RSH-CAM's gap can be far too wide: by 1 to 3 eV in the monoxides from MnO to NiO (Liu et al., 2020, J. Phys.: Condens. Matter 32, 015502). In our tests it is 0.7 eV too wide in TiO₂, whose shell is empty, and in LiCoO₂, whose cobalt has no moment, it is 6.5 eV where HSE06 gives 4.2.", "As the Fermi level rises through the gap, the defect's charge seems to go from +4 to +3, then +2, then +1, then 0. (+4/+3) lies 2.09 eV above the valence-band top and 3.77 eV below the conduction-band bottom. (+3/+2) lies 4.54 eV above the valence-band top and 1.31 eV below the conduction-band bottom. (+2/+1) isn't settled: at a charge of +1, a further electron may well be held like the one before it, but this method can't show by how much. (+1/0) isn't settled: at a charge of +1, a further electron may well be held like the one before it, but this method can't show by how much. It isn't known whether the defect can turn negative.", "Counting from the valence-band top, the study from r²SCAN's energies, in HSE06's gap of 4.3 eV, has (+4/+3) at 2.42 eV; (+3/+2) at 3.28 eV; (+2/+1) not settled; (+1/0) not settled. That puts (+4/+3) 1.84 eV and (+3/+2) 0.98 eV below HSE06's conduction-band bottom. Not all of that study's levels are settled.", "At a charge of +4, it has 4 O at 1.94 to 2.04 Å. At a charge of +3, with one unpaired electron and 97% of the atoms' spin on one Ti, it has 7 O at 2.04 to 2.47 Å. At a charge of +2, with two unpaired electrons and 91% of the atoms' spin on two Ti, it has 7 O at 2.04 to 2.48 Å.", "At a charge of +2, DD-RSH-CAM leaves a force of 2.1 eV/Å, net of any in the perfect cell, on an atom, so that state might gain up to some tenths of an eV by relaxing."], "on_the_method": {"known_error": "This sort of defect wasn't checked systematically, but donors' levels deeper than 0.1 eV were 0.4 eV from measured ones on average, and anion vacancies' 0.2 eV."}}, "run_times": {"this_property": ["Our DFT code, r²SCAN DFPT permittivity and Born charges with their ground state (13 atoms, 81 k-points, further k-points of its own for the field's response): 17 s on 16 vCPUs (AMD EPYC).", "Our DFT code, RPA@r²SCAN dielectric matrix at one q-point with its ground state (13 atoms, 3 k-points, 1,302 empty bands, 150 eV screening cutoff): 14 s on 16 vCPUs (AMD EPYC).", "Our DFT code, DD-RSH-CAM single point (13 atoms, 81 k-points): 47 s on 16 vCPUs (AMD EPYC).", "Our DFT code, DD-RSH-CAM's screened stand-in single point with band energies (13 atoms, 81 k-points, bands at 1 k-point): 76 s on 16 vCPUs (AMD EPYC).", "Our DFT code, r²SCAN single point (13 atoms, 81 k-points): 9 s on 4 vCPUs (AMD EPYC).", "Our DFT code, HSE06 single point with band energies (13 atoms, 81 k-points, bands at 1 k-point): 51 s on 16 vCPUs (AMD EPYC).", "Our DFT code, r²SCAN single point with band energies (13 atoms, 135 k-points, bands at 4 k-points): 10 s on 4 vCPUs (AMD EPYC).", "Our DFT code, r²SCAN DFPT Γ-point phonons, permittivity and Born charges with their ground state (13 atoms, 81 k-points, further k-points of its own for the field's response): 31 s on 16 vCPUs (AMD EPYC).", "Our DFT code, r²SCAN DFPT Γ-point phonons with their ground state (13 atoms, 240 k-points): 30 s on 16 vCPUs (AMD EPYC).", "pydefect, finite-size charge corrections, 15 runs: 2 to 4 s each on 4 vCPUs (AMD EPYC), summing to 45 s.", "Its runs, timed or not, include those on the perfect crystal, and the semilocal search for the defect's structures."]}}